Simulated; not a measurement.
{"formula": "Ca2Pt7ZnP3", "space_group": "I-4m2", "property": "optical response and colour of a metal", "method": {"name": "r²SCAN", "program": "dft", "known_error": "In our tests on 21 metals, its reflectance near 633 nm missed the measured one by 4 percentage points in the median, but by 19 to 28 in copper, TiN and AuAl₂, and in an earlier test by 38 in VN."}, "notes": ["The spectrum is that of independent particles, without local fields or spin–orbit coupling. The free electrons' damping isn't calculated, but taken as 0.1 eV. The transitions between bands are smeared by 0.1 eV, and their lifetimes, which would smooth peaks and dips, are left out.", "A reflectance is a flat surface's at normal incidence, and the colour is that of its mirror reflection in daylight. They and ε are means over polarisations. The film is free-standing and has that mean ε, and the sunlight is AM1.5G. The sphere is far smaller than the wavelength, and a value for a range is a mean over photon energy.", "The lowest plasmon is taken as the first energy at which ε₁ rises through zero with an ε₂ under 2, or under 5 if that zero is sharp. The strongest peak of energy loss can lie far higher. Over 8 eV ε₁ often grazes zero, so the plasmon can be many eV wide, and another zero could have counted. Its energy hasn't been tested against measurement."], "values": {"unscreened_plasma_energy_of_free_electrons_eV": 2.44, "least_unscreened_plasma_energy_over_polarisations_eV": 1.26, "polarisation_of_plasmon_and_onset": "across c", "lowest_plasmon_eV": 15.97, "interband_onset_eV": null, "reflectance_percent": {"450 nm": 51, "550 nm": 56, "633 nm": 59, "650 nm": 61}, "permittivity_at_633_nm": {"ε1": -3.9, "ε2": 20}, "interband_ε2": {"0.5 eV": 30, "0.75 eV": 26, "1 eV": 41, "1.25 eV": 46, "1.5 eV": 39, "2 eV": 20, "3 eV": 11, "5 eV": 7.2}, "plasmonic_quality_−ε1/ε2_at_633_nm": 0.19, "colour_CIELAB": {"L*": 79, "a*": 2, "b*": 4, "C*": 5}, "sunlight_absorbed_by_an_opaque_piece_percent": 42, "daylight_through_a_10_nm_film_percent": 24, "width_of_hyperbolic_range_eV": 0.0, "absorption_of_a_small_sphere_in_water_um2_per_um3": {"400 to 700 nm": 17, "700 to 1350 nm": 3.2}, "mean_interband_ε2_from_800_to_2500_nm": 37}, "structure": {"cell": {"a": 4.02, "c": 26.803}, "sites": [["Ca", "4e", 0, 0, 0.335], ["Pt", "2a", 0, 0, 0], ["Pt", "4e", 0, 0, 0.2072], ["Pt", "4f", 0, 0.5, 0.0726], ["Pt", "4f", 0, 0.5, 0.5743], ["Zn", "2b", 0, 0, 0.5], ["P", "2c", 0, 0.5, 0.25], ["P", "4e", 0, 0, 0.122]], "relaxed_in": "r²SCAN", "starting_structure": "a calculated one, made by putting other elements into a structure from the Materials Project or the Crystallography Open Database and relaxing it with the learned potential PET-OMat"}, "ground_state": {"method": "r²SCAN", "program": "dft", "energy_above_hull_meV_per_atom": 0, "magnetic_order": "none"}, "notes_on_the_results": {"notes": ["The free electrons' plasma energy is 2.44 eV (2.8 across c and 1.3 along c). The plasmon is given for light polarised across c, where the crystal conducts best. That polarisation's ε₁ first rises through zero at 0.39 eV, but with an ε₂ of 50 that is too damped to count as a plasmon. The lowest zero that is sharp, or has little loss, is the plasmon at 15.97 eV.", "Up to 8 eV, the mean ε₂ of the transitions between bands has a local peak of 47 at 1.2 eV. For light polarised across c, the ε₂ of the transitions between bands is already over 1 at 0.3 eV, the lowest energy that is looked at, so no onset is given. A clear window, in which it stays under 1 just above the plasmon, is looked for only where the plasmon lies under 5 eV.", "At 633 nm, by axis, ε is −7.3 + 17i across c and 2.9 + 27i along c. Depending on the polarisation, it reflects 61% across c and 56% along c, a contrast of 4 points by the unrounded values.", "The absorption of a small sphere of it in water has no strong, clear peak between 0.5 and 5 eV, but rises to 55 μm² per μm³ by 5 eV. The sphere's plasmon needs ε₁ near −3.5 and a small ε₂.", "From 3.45 eV to 4.57 eV, ε₁ is negative for one polarisation and positive for another, and that is the widest of several such stretches. But to count as hyperbolic it has to be larger in size than ε₂ in both, and no such range is 0.05 eV wide. Within that stretch it comes nearest at 3.78 eV, where ε is 1.0 + 7.5i across c and −1.1 + 7.7i along c."]}, "run_times": {"this_property": ["r²SCAN single point with independent-particle optics (13 atoms, 288 k-points, 199 bands, k·p interpolation between the k-points): 3.2 min on 4 vCPUs (AMD EPYC)."]}}